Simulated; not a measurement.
{"formula": "Ti4SnSb", "space_group": "I4mm", "property": "relaxed structure and formation energy", "method": {"name": "r²SCAN", "program": "dft", "known_error": "On alloys and other crystals with few anions or none in our tests, it missed measured formation enthalpies by 0.05 eV per atom and volumes by 1.5% on average. Its competing phases and elements may have used any of our builds. Put on one zero, their energies agreed within 0.13 meV per atom in nine of ten, but about one magnetic run in fifty ended in another state."}, "notes": ["A learned potential took the relaxation's first steps, and DFT finished it. No distortion of lower symmetry was looked for, except any that an order of spins or orbitals brings, so the crystal may be unstable against one.", "The values with spin–orbit coupling rest on a further run, with no atom moved and the spins started along c. All the others leave it out.", "The hull is built from a list of measured and predicted phases of these elements, in the same method. Most of those were relaxed by a learned potential and then loosely by DFT, which in a few left the potential's cell as it was.", "In our tests the cohesive energies of 22 transition metals missed by 0.4 eV per atom on average, and a compound carries its elements' errors in proportion.", "The states at the Fermi level are averaged over about 0.1 eV.", "A label such as Ti1 counts that element's sites, in the structure's order.", "The formation energy is relative to ω-Ti (lower in r²SCAN than its usual form), grey Sn and rhombohedral Sb.", "Our list of phases has no other structure of this formula, so none was compared.", "r²SCAN puts grey tin, the reference for Sn, about 0.1 eV per atom too far below white tin, the metal (against the real difference in Mehl et al., arXiv:2010.07168). So a metal's formation energy can be about 0.1 eV too high for each Sn atom, as our fit to measured intermetallics also finds, with a wide scatter. That changes its energy above the hull only where elemental Sn is a competing phase.", "r²SCAN can give a metal moments that are too large, or that the real one lacks, and can choose the wrong order."], "caution": "Some of these results are doubtful; see the notes after them.", "structure": {"cell": {"a": 3.923, "c": 14.84}, "sites": [["Ti", "2a", 0, 0, 0], ["Ti", "2a", 0, 0, 0.3418], ["Ti", "4b", 0, 0.5, 0.1702], ["Sn", "2a", 0, 0, 0.8122], ["Sb", "2a", 0, 0, 0.5296]], "relaxed_in": "r²SCAN", "before_relaxation": {"source": "a calculated one, made by putting other elements into a structure from the Materials Project or the Crystallography Open Database and relaxing it with the learned potential PET-OMat", "space_group": "I4mm", "cell": {"a": 3.945, "c": 14.747}, "sites": [["Ti", "2a", 0, 0, 0], ["Ti", "2a", 0, 0, 0.3365], ["Ti", "4b", 0, 0.5, 0.167], ["Sn", "2a", 0, 0, 0.8099], ["Sb", "2a", 0, 0, 0.5263]]}}, "values": {"formation_energy_eV_per_atom": -0.445, "energy_above_hull_meV_per_atom": 21, "cohesive_energy_eV_per_atom": 4.54, "band_gap_eV": 0.0, "states_at_fermi_level_per_eV_per_atom": 0.53, "unenhanced_sommerfeld_coefficient_mJ_per_K2_per_mol_of_atoms": 1.25, "density_g_per_cm3": 6.28, "volume_Å3_per_atom": 19.04, "magnetic_order": "antiferromagnetic", "kind_of_order_is_decided_in_this_method": true, "net_moment_μB_per_formula_unit": 0.0, "formation_energy_with_spin_orbit_eV_per_atom": -0.445, "band_gap_with_spin_orbit_eV": 0.0, "states_at_fermi_level_with_spin_orbit_per_eV_per_atom": 0.53, "dimensions_of_bonding": 3, "is_polar": true, "nearest_neighbours_Å": {"Ti–Ti": 2.77, "Ti–Sb": 2.79, "Ti–Sn": 2.79}, "neighbours": {"Ti1": "1 Sn at 2.79 Å, 4 Sb at 2.81 Å and 4 Ti at 3.20 Å", "Ti2": "1 Sb at 2.79 Å, 4 Sn at 2.81 Å and 4 Ti at 3.21 Å", "Ti3": "8 Ti (4 at 2.77, 2 at 3.20 and 2 at 3.21 Å), 2 Sb at 2.86 Å and 2 Sn at 2.88 Å [cuboctahedron]", "Sn": "9 Ti (1 at 2.79, 4 at 2.81 and 4 at 2.88 Å)", "Sb": "9 Ti (1 at 2.79, 4 at 2.81 and 4 at 2.86 Å)"}, "shortest_distances_of_other_pairs_Å": {"Sn–Sn": 3.92, "Sb–Sb": 3.92}, "lowest_mixture_of_other_formulas": [{"formula": "Ti2Sb", "space_group": "Cmce", "share_of_atoms": 0.5, "formation_energy_eV_per_atom": -0.551, "structure_is_from": "our own calculations"}, {"formula": "Ti2Sn", "space_group": "P6_3/mmc", "share_of_atoms": 0.5, "formation_energy_eV_per_atom": -0.382, "structure_is_from": "the Materials Project"}], "energy_above_that_mixture_meV_per_atom": 21}, "notes_on_the_results": {"notes": ["In its magnetic order, a distortion shifts atoms by up to 0.03 Å, which is averaged out in the structure that is given."]}, "run_times": {"relaxation_and_ground_state": ["The learned potential PET-MAD, first guess at the structure, which DFT may not use (6 atoms): 10 s on 4 vCPUs (AMD EPYC).", "r²SCAN single point, 8 runs: from 8 s (6 atoms, 400 k-points, light settings) to 39 s (6 atoms, 800 k-points, spin-polarised) on 4 vCPUs (AMD EPYC), summing to 2.9 min.", "r²SCAN single point, 8 runs (spin-polarised): from 10 s (12 atoms, 200 k-points, light settings) to 84 s (24 atoms, 200 k-points) on 16 vCPUs (AMD EPYC), summing to 5.2 min.", "r²SCAN relaxation, 2 runs (spin-polarised, 5 steps): 18 s (6 atoms, 400 k-points) and 1.8 min (24 atoms, 100 k-points) on 16 vCPUs (AMD EPYC).", "r²SCAN single point (12 atoms, 196 k-points, spin-polarised, light settings): 3.5 min on 4 vCPUs (AMD EPYC).", "r²SCAN single point with band energies (24 atoms, 200 k-points, bands at 168 k-points, spin-polarised): 3.4 min on 16 vCPUs (AMD EPYC).", "r²SCAN single point with density of states (24 atoms, 48 k-points, 384-point k-mesh for the density of states, spin-polarised): 1.7 min on 16 vCPUs (AMD EPYC).", "r²SCAN+SOC single point with density of states (24 atoms, 48 k-points, 384-point k-mesh for the density of states): 4.7 min on 16 vCPUs (AMD EPYC).", "Together these used 5.0 vCPU-hours."]}}